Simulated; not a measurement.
{"formula": "LaPd3Rh4O12", "space_group": "Im-3", "property": "plasma frequency and Fermi velocity", "method": {"name": "r²SCAN", "program": "The DFT code and BoltzTraP2 26.3.1", "known_error": "In our tests on 28 metals, its plasma frequencies missed the measured ones by 13% in the median and were mostly too high, most of all in the magnets Fe and FeSn, at 1.7 and 2.6 times the measured."}, "notes": ["BoltzTraP2 interpolated the bands from 923 irreducible k-points. The sums over the Fermi surface are at 300 K, without spin–orbit coupling. The plasma frequency is Drude's, unscreened. All electrons are taken to have one mean free path λ, which isn't calculated. Correlations that make electrons heavier are left out.", "These are the figures of the magnetic order that is given, and can change much with that order.", "The remaining notes are on the crystal's structure and ground state.", "Without a U, r²SCAN can turn an insulating oxide or halide with moments into a metal.", "r²SCAN can give a metal moments that are too large, or that the real one lacks, and can choose the wrong order."], "caution": "The crystal's structure or ground state is in some doubt; see the notes after the results.", "values": {"plasma_frequency_eV": 1.08, "rms_fermi_velocity_1e5_m_per_s": 1.02, "resistivity_times_mean_free_path_1e-16_ohm_m2": 47.7, "spin_polarisation_of_current_percent": -20}, "structure": {"cell": {"a": 7.57}, "sites": [["La", "2a", 0, 0, 0], ["Pd", "6b", 0, 0.5, 0.5], ["Rh", "8c", 0.25, 0.25, 0.25], ["O", "24g", 0, 0.1737, 0.301]], "relaxed_in": "r²SCAN", "starting_structure": "a calculated one from the Alexandria database"}, "ground_state": {"method": "r²SCAN", "program": "dft", "energy_above_hull_meV_per_atom": 13, "magnetic_order": "ferromagnetic", "kind_of_order_is_decided_in_this_method": false}, "notes_on_the_results": {"notes": ["The mean plasma frequency is 0.68 eV for the majority spin and 0.83 eV for the minority spin, which add in squares. In these sums the two spins have 0.16 and 0.31 states per eV and atom, with root-mean-square velocities of 1.11 and 0.97 × 10⁵ m/s. With one relaxation time, the current's spin polarisation is 20%, in favour of the minority spin.", "The remaining notes are on the crystal's structure and ground state.", "The magnetic order is undecided, since the lowest states are too close to rank with confidence.", "The ground state's Fermi level lies about 0.8 eV below a gap of about 0.5 eV, with 3 holes between them for every 20 atoms."]}, "run_times": {"this_property": ["r²SCAN single point with band energies, 10 runs (20 atoms, 8×8×8 k-mesh, spin-polarised): from 13 s (bands at 24 k-points) to 1.8 min (bands at 461 k-points) on 16 vCPUs, summing to 7.8 min.", "BoltzTraP2, band interpolation and Boltzmann transport, 5 runs (20 atoms, 17 bands): from 5 s (24 irreducible k-points) to 15 s (923 irreducible k-points) on 4 vCPUs (Intel Xeon), summing to 36 s.", "Together these used 2.1 vCPU-hours."]}}